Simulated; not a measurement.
{"formula": "CaVF4", "space_group": "I4_1md", "property": "spontaneous polarisation and its reversal", "method": {"name": "r²SCAN+U (U = 1 eV on V), with a search for a non-polar structure from which the Berry phase could be followed, at 0 K", "program": "The DFT code, with our own scripts for that search", "known_error": "The error of these figures isn't known, since our tests against measurement counted no such run."}, "notes": ["References were sought only in the crystal's primitive cell. An antipolar order that needs a larger cell wasn't tried, and could lie far lower, even below the crystal.", "The remaining notes are on the crystal's structure and ground state.", "In our tests on five chlorides and bromides, the gap in r²SCAN with a U was up to 1.5 eV too narrow. We have tested no fluoride, whose gap may be several eV too narrow.", "r²SCAN+U can choose the wrong magnetic order, or give one to a crystal that really has none."], "caution": "Some of these results are doubtful; see the notes after them.", "structure": {"cell": {"a": 7.058, "c": 6.789}, "sites": [["Ca", "4a", 0, 0, 0], ["V", "4a", 0, 0, 0.4988], ["F", "8b", 0, 0.1893, 0.2655], ["F", "8b", 0, 0.1988, 0.736]], "relaxed_in": "r²SCAN+U (U = 1 eV on V)", "starting_structure": "a calculated one from the Alexandria database"}, "values": {"spontaneous_polarisation_μC_per_cm2": null, "switching_barrier_upper_bound_meV_per_atom": null, "polar_well_depth_upper_bound_meV_per_atom": null, "ideal_switching_field_upper_bound_MV_per_cm": null}, "ground_state": {"method": "r²SCAN+U", "program": "dft", "energy_above_hull_meV_per_atom": 55, "magnetic_order": "ferromagnetic", "kind_of_order_is_decided_in_this_method": false}, "notes_on_the_results": {"notes": ["No polarisation or barrier is given. The reference is a non-polar structure halfway to the reversed crystal, but it came out with no gap, or one under 0.15 eV, which in a magnet may be a failing of the calculation. Each atom is taken straight to a nearby place of its kind in the reversed copy, so routes on which a group turns far, and most on which layers slide, aren't tried.", "Relaxed with its symmetry held, the reference has space group I4_1/amd, and came out 411 meV per atom above the crystal.", "With its own axes and origin (choice 2), it has a = 6.922 Å and c = 7.688 Å, with Ca at 4a (0, 0.75, 0.125), V at 4b (0, 0.25, 0.375) and F at 16h (0, 0.0382, 0.6717).", "Another reference, in space group I4_1/amd, lies 471 meV per atom above the crystal. It gives no polarisation, since it came out with no gap, or one under 0.15 eV, which in a magnet may be a failing of the calculation.", "The reference lies so high that it says little of how firmly the crystal is polar, and no depth is given for the polar well.", "The remaining notes are on the crystal's structure and ground state.", "The crystal's relaxation began in space group Fdd2 with 12 atoms in the primitive cell, and ended within 0.03 Å of the higher symmetry of space group I4_1md.", "The magnetic order is undecided, since the lowest states are too close to rank with confidence.", "The gap depends on the order: in r²SCAN+U and on the same k-points, another state, with opposed spins and no net moment, has a gap that is 0.20 eV wider."]}, "run_times": {"this_property": ["r²SCAN+U relaxation, 2 runs (12 atoms, 4×4×4 k-mesh, spin-polarised): 2.0 min (8 steps) and 4.3 min (16 steps) on 4 vCPUs (Intel Xeon).", "r²SCAN+U relaxation, 2 runs (12 atoms, 192 k-points, spin-polarised): 19 s (2 steps) and 22 s (3 steps) on 16 vCPUs (Intel Xeon).", "r²SCAN+U single point, 2 runs (12 atoms, 8×8×8 k-mesh, spin-polarised): 17 to 19 s each on 16 vCPUs (Intel Xeon).", "r²SCAN+U single point with band energies, 7 runs (12 atoms, 8×8×8 k-mesh, spin-polarised): from 16 s (bands at 3 k-points) to 39 s (bands at 349 k-points) on 16 vCPUs (Intel Xeon), summing to 2.9 min.", "Together these used 92 vCPU-minutes."]}}